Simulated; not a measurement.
{"formula": "Na3SrB5O10", "space_group": "P-1", "property": "band gap", "method": {"name": "HSE06, without phonons or spin–orbit coupling, but for the values that name the coupling", "program": "dft"}, "notes": ["Coordinates of k are in the reciprocal axes of the conventional cell."], "structure": {"cell": {"a": 7.265, "b": 7.565, "c": 9.702, "alpha": 80.89, "beta": 70.58, "gamma": 61.78}, "sites": [["Na", "2i", 0.1526, 0.4959, 0.3359], ["Na", "2i", 0.2058, 0.2822, 0.9479], ["Na", "2i", 0.2777, 0.0161, 0.6147], ["Sr", "2i", 0.213, 0.9475, 0.2751], ["B", "2i", 0.139, 0.6763, 0.5802], ["B", "2i", 0.1603, 0.7496, 0.046], ["B", "2i", 0.3032, 0.6261, 0.7865], ["B", "2i", 0.3874, 0.335, 0.636], ["B", "2i", 0.4919, 0.7713, 0.8774], ["O", "2i", 0.0127, 0.7944, 0.4981], ["O", "2i", 0.0212, 0.7781, 0.1799], ["O", "2i", 0.1579, 0.6512, 0.9376], ["O", "2i", 0.1708, 0.7504, 0.6876], ["O", "2i", 0.2341, 0.4675, 0.564], ["O", "2i", 0.3205, 0.8195, 0.0108], ["O", "2i", 0.3348, 0.1995, 0.1427], ["O", "2i", 0.4091, 0.4122, 0.7479], ["O", "2i", 0.4706, 0.6883, 0.7697], ["O", "2i", 0.4945, 0.8573, 0.3959]], "relaxed_in": "r²SCAN", "starting_structure": "a measured one from the Crystallography Open Database"}, "values": {"band_gap_eV": 6.42, "gap_type": "indirect", "valence_top_at": "zone-boundary point k = (0, 0.5, 0.5)", "conduction_bottom_at": "Γ", "least_direct_gap_eV": 6.53, "least_direct_gap_at": "Γ", "band_gap_with_spin_orbit_eV": 6.42}, "ground_state": {"method": "r²SCAN", "program": "dft", "energy_above_hull_meV_per_atom": 0, "band_gap_eV": 5.25, "magnetic_order": "none"}, "notes_on_the_results": {"notes": ["Spin–orbit coupling doesn't change the gap in r²SCAN on this structure, and so is taken not to change HSE06's."], "on_the_method": {"known_error": "In our tests on 19 crystals other than halides to which it gave over 6 eV, HSE06 missed the measured gap, mostly an edge of absorption, by 0.65 eV on average, and was usually too narrow."}}, "run_times": {"this_property": ["HSE06 single point with band energies (38 atoms, 12 k-points, bands at 6 k-points): 37 s on 16 vCPUs (AMD EPYC).", "r²SCAN+SOC single point with band energies (38 atoms, 24 k-points, with a search for the band edges over many further k-points): 34 s on 16 vCPUs (AMD EPYC).", "Together these used 19 vCPU-minutes.", "Of these, the runs added for a study of the band edges with spin–orbit coupling (methods run: r²SCAN+SOC) used 9.1 vCPU-minutes.", "A calculation may also rest on runs that weren't added for it."]}}